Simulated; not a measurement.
{"formula": "NiS2", "space_group": "Pa-3", "property": "Bader charges", "method": {"name": "r²SCAN, with Bader's analysis of the density", "program": "our DFT code", "known_error": "In our tests on over 100 crystals, our DFT code's and VASP's mean charges of an element differed by 0.01 e in the median, and by about 0.3 e at most, in perchlorates, where our DFT code's match a calculation with all the electrons."}, "notes": ["A Bader charge is not an oxidation state: in a salt it's usually smaller, and in an alloy it also counts how the atoms share the space.", "Our own script averages the atoms' charges, and gives any maximum of the density on a bond between two like atoms of a non-metal or metalloid to those atoms.", "The remaining notes are on the crystal's structure and ground state.", "r²SCAN's large moments can open a gap in a chalcogenide or pnictide of Fe, Co or Ni that is really a metal, as FeSe is, though a real gap may also be over twice as wide.", "r²SCAN can choose the wrong magnetic order, or give one to a crystal that really has none."], "caution": "The crystal's structure or ground state is in some doubt; see the notes after the results.", "structure": {"cell": {"a": 5.695}, "sites": [["Ni", "4a", 0, 0, 0], ["S", "8c", 0.3953, 0.3953, 0.3953]], "relaxed_in": "r²SCAN", "starting_structure": "a measured one from the Crystallography Open Database"}, "values": {"mean_charges_e": {"Ni": 0.81, "S": -0.41}, "mean_basin_volumes_Å3": {"Ni": 10.4, "S": 17.9}}, "ground_state": {"method": "r²SCAN", "program": "our DFT code", "energy_above_hull_meV_per_atom": 0, "magnetic_order": "antiferromagnetic"}, "notes_on_the_results": {"notes": ["The remaining notes are on the crystal's structure and ground state.", "Learned potentials relaxed some other structures of this formula and put them higher, and DFT didn't calculate them, so one may still be lower."]}, "run_times": {"this_property": ["Our DFT code, r²SCAN single point with Bader charges (24 atoms, 6×6×6 k-mesh, spin-polarised): 39 s on 16 vCPUs (AMD EPYC)."]}}